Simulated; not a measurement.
{"formula": "Ca3Co2O6", "space_group": "C2/c", "property": "electric field gradients and quadrupole couplings", "method": {"name": "r²SCAN+U (U = 2.3 eV on Co)", "program": "dft", "known_error": "In our tests on 74 crystals, none a known magnet or with a U, 83 quadrupole couplings lay typically 10% from the measured ones, but small ones can be far off, and in four salts with nearly degenerate d orbitals Fe's Mössbauer splittings were mostly 1.6 to 3 times too large."}, "notes": ["The gradients are for atoms at rest. Vzz is the tensor's principal value of largest size. A coupling is the size of eQVzz/h, for the isotope's tabulated quadrupole moment Q (Stone, IAEA, INDC(NDS)-0833, 2021). A site's number counts its element's sites in the structure's order.", "The gradients are those of the magnetic state, whose order, uneven filling of the orbitals or slight distortion can give a site a gradient or an asymmetry that the structure's symmetry forbids. Where it makes a site's atoms differ, the largest is given. An NQR line leaves out the hyperfine field of that order, which would split it.", "The remaining notes are on the crystal's structure and ground state.", "In our tests on oxides, the gap in r²SCAN with a U missed measured ones by 0.5 eV on average, and was about as often too wide as too narrow.", "r²SCAN+U can choose the wrong magnetic order, or give one to a crystal that really has none.", "With a U, an order of the d orbitals can distort a crystal far more than it really does."], "caution": "The crystal's structure or ground state is in some doubt; see the notes after the results.", "values": {"sites": {"Ca1": {"Vzz_1e21_V_per_m2": 2.17, "asymmetry": 0.13, "isotope": "43Ca", "quadrupole_coupling_size_MHz": 2.14, "highest_NQR_line_MHz": 0.459}, "Ca2": {"Vzz_1e21_V_per_m2": 1.7, "asymmetry": 0.39, "isotope": "43Ca", "quadrupole_coupling_size_MHz": 1.68, "highest_NQR_line_MHz": 0.354}, "Co1": {"Vzz_1e21_V_per_m2": 2.01, "asymmetry": 0.64, "Vzz_axis": "at 73° to its shortest bond (to O)", "isotope": "59Co", "quadrupole_coupling_size_MHz": 20.4, "highest_NQR_line_MHz": 4.18}, "Co2": {"Vzz_1e21_V_per_m2": 13.9, "asymmetry": 0.13, "Vzz_axis": "at 50° to its shortest bond (to O)", "isotope": "59Co", "quadrupole_coupling_size_MHz": 141, "highest_NQR_line_MHz": 30.2}, "O1": {"Vzz_1e21_V_per_m2": -5.96, "asymmetry": 0.61, "isotope": "17O", "quadrupole_coupling_size_MHz": 3.69, "highest_NQR_line_MHz": 1.04}, "O2": {"Vzz_1e21_V_per_m2": -5.31, "asymmetry": 0.62, "isotope": "17O", "quadrupole_coupling_size_MHz": 3.29, "highest_NQR_line_MHz": 0.926}, "O3": {"Vzz_1e21_V_per_m2": -6.12, "asymmetry": 0.35, "isotope": "17O", "quadrupole_coupling_size_MHz": 3.79, "highest_NQR_line_MHz": 1.11}}}, "structure": {"cell": {"a": 8.659, "b": 9.025, "c": 6.297, "beta": 93.5}, "sites": [["Ca", "4e", 0, 0.1214, 0.25], ["Ca", "8f", 0.1809, 0.4363, 0.3822], ["Co", "4c", 0.25, 0.25, 0], ["Co", "4e", 0, 0.7567, 0.25], ["O", "8f", 0.0617, 0.3507, 0.0436], ["O", "8f", 0.1235, 0.085, 0.9117], ["O", "8f", 0.219, 0.3132, 0.7107]], "relaxed_in": "r²SCAN+U (U = 2.3 eV on Co)", "starting_structure": "a calculated one from the Materials Project"}, "ground_state": {"method": "r²SCAN+U", "program": "dft", "energy_above_hull_meV_per_atom": 30, "magnetic_order": "antiferromagnetic", "kind_of_order_is_decided_in_this_method": false}, "notes_on_the_results": {"notes": ["By Löwdin's projections, Co1's d orbitals hold 7.31 electrons, and dxy + dx²−y² − (dxz + dyz)/2 − dz² is +0.09, with z along the axis of Vzz; Co2's d orbitals hold 6.96 electrons, and dxy + dx²−y² − (dxz + dyz)/2 − dz² is +0.60, with z along the axis of Vzz. These counts move charge from anions to cations, so they compare only between sites with like neighbours, and to about 0.03 electron. A positive imbalance makes Vzz more positive, but uneven p orbitals, which aren't counted, often outweigh it.", "The remaining notes are on the crystal's structure and ground state.", "The crystal's relaxation began in space group R-3c with 22 atoms in the primitive cell, and didn't keep that symmetry.", "The electrons with a U may settle in several states, and this is the lowest that a search found in this cell."]}, "run_times": {"this_property": ["r²SCAN+U single point with electric field gradients (44 atoms, 72 k-points, spin-polarised): 1.9 min on 16 vCPUs (AMD EPYC).", "r²SCAN+U single point (44 atoms, 72 k-points, spin-polarised): 2.4 min on 16 vCPUs (AMD EPYC).", "Together these used 69 vCPU-minutes."]}}